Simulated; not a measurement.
{"formula": "Fe3V2Sb(PO4)6", "space_group": "R3", "property": "Mössbauer parameters", "of": {"nucleus": "121Sb"}, "method": {"name": "r²SCAN", "program": "dft", "known_error": "In our tests its isomer shifts missed 16 measured ones by 0.5 mm/s on average, and its quadrupole couplings missed 83 measured ones of various elements, three of them Sb's, by 10% in the median."}, "notes": ["The parameters are for atoms at rest. Velocities are for the γ ray of 37.13 keV. They are calculated without the U, on the structure and in the magnetic order that r²SCAN+U gave. The coupling is eQVzz, for the ground level's tabulated quadrupole moment Q of −543 mb (Stone, IAEA, INDC(NDS)-0833, 2021).", "The hyperfine field rests on the calculated magnetic order, leaves out its orbital and dipolar parts, and isn't given as a value. At Sb in Pd₂MnSb it was 15% too large (Phys. Rev. C 13, OSTI 7362589).", "The isomer shift is against InSb, from the density at the nucleus by a straight line that is fitted to the measured shifts of 16 sites. In our tests that line put InSb itself at +0.47 mm/s, and not at zero. How well it ranks similar crystals hasn't been tested.", "Spin–orbit coupling is left out, which can move the gradients at and beside Sb. In our tests it moved some heavy elements' by next to nothing, and Bi's in Bi₂Se₃ by over half.", "The gradients are those of the magnetic state, whose order, uneven filling of the orbitals or slight distortion can give a site a gradient or an asymmetry that the structure's symmetry forbids.", "The remaining notes are on the crystal's structure and ground state.", "In our tests on oxides, the gap in r²SCAN with a U missed measured ones by 0.5 eV on average, and was about as often too wide as too narrow.", "r²SCAN+U can choose the wrong magnetic order, or give one to a crystal that really has none."], "values": {"sites": {"Sb": {"isomer_shift_mm_per_s": 9.29, "quadrupole_coupling_mm_per_s": 0.02, "Vzz_1e21_V_per_m2": -0.055, "asymmetry": 0, "Vzz_axis": "along c", "contact_hyperfine_field_T": null}}}, "structure": {"cell": {"a": 8.585, "c": 20.775}, "sites": [["Fe", "3a", 0, 0, 0], ["Fe", "3a", 0, 0, 0.2112], ["Fe", "3a", 0, 0, 0.4983], ["V", "3a", 0, 0, 0.3554], ["V", "3a", 0, 0, 0.8601], ["Sb", "3a", 0, 0, 0.7119], ["P", "9b", 0.0025, 0.2938, 0.1046], ["P", "9b", 0.0387, 0.6696, 0.2706], ["O", "9b", 0.0157, 0.1781, 0.7778], ["O", "9b", 0.0173, 0.8349, 0.2802], ["O", "9b", 0.1359, 0.4662, 0.8326], ["O", "9b", 0.1367, 0.6662, 0.3337], ["O", "9b", 0.1412, 0.4645, 0.7107], ["O", "9b", 0.1455, 0.678, 0.2122], ["O", "9b", 0.1645, 0.4844, 0.0977], ["O", "9b", 0.1675, 0.6871, 0.599]], "relaxed_in": "r²SCAN+U (U = 2.5 eV on Fe and 1 eV on V)", "starting_structure": "a calculated one from the Materials Project"}, "ground_state": {"method": "r²SCAN+U", "program": "dft", "energy_above_hull_meV_per_atom": 65, "magnetic_order": "ferrimagnetic"}, "notes_on_the_results": {"notes": ["At Sb the calculation gives a contact hyperfine field of +20.7 T, counted as positive along the crystal's net spin moment.", "By Löwdin's projections, Sb's valence shell holds 0.93 s and 1.68 p electrons, of which the p orbital along the axis of Vzz holds 0.56 electrons, and the two across it 0.56 each on average. These counts move charge from anions to cations, so they compare only between sites with like neighbours, and to about 0.03 electron. In our tests an imbalance of under 0.2 electron followed the gradient poorly. In a few test crystals an s electron was worth about −19 mm/s of shift, and a p electron +1."]}, "run_times": {"this_property": ["r²SCAN single point, 2 runs (36 atoms, spin-polarised): 15 s (3×3×3 k-mesh) and 29 s (98 k-points) on 16 vCPUs (AMD EPYC).", "r²SCAN single point with electric field gradients (36 atoms, 98 k-points, spin-polarised): 74 s on 16 vCPUs (AMD EPYC).", "r²SCAN single point (36 atoms, 98 k-points, spin-polarised): 1.7 min on 16 vCPUs (AMD EPYC).", "Together these used 58 vCPU-minutes."]}}